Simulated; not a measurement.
{"formula": "Hf4Se5S", "space_group": "C2/m", "property": "plasma frequency and Fermi velocity", "method": {"name": "r²SCAN", "program": "The DFT code and BoltzTraP2 26.3.1", "known_error": "In our tests on 28 metals, its plasma frequencies missed the measured ones by 13% in the median and were mostly too high, most of all in the magnets Fe and FeSn, at 1.7 and 2.6 times the measured."}, "notes": ["BoltzTraP2 interpolated the bands from 791 irreducible k-points. The sums over the Fermi surface are at 300 K, without spin–orbit coupling. The plasma frequency is Drude's, unscreened. All electrons are taken to have one mean free path λ, which isn't calculated. Correlations that make electrons heavier are left out."], "structure": {"cell": {"a": 16.359, "b": 3.729, "c": 7.441, "beta": 102.5}, "sites": [["Hf", "4i", 0.1554, 0, 0.5795], ["Hf", "4i", 0.5002, 0, 0.7276], ["Se", "2a", 0, 0, 0], ["Se", "4i", 0.329, 0, 0.6751], ["Se", "4i", 0.3345, 0, 0.1651], ["S", "2c", 0, 0, 0.5]], "relaxed_in": "r²SCAN", "starting_structure": "a calculated one from the Alexandria database"}, "values": {"plasma_frequency_eV": 2.73, "rms_fermi_velocity_1e5_m_per_s": 5.44, "resistivity_times_mean_free_path_1e-16_ohm_m2": 38.2, "lowest_plasma_frequency_eV": 0.99, "highest_plasma_frequency_eV": 3.99, "resistivity_times_mean_free_path_along_best_axis_1e-16_ohm_m2": 19.1, "resistivity_times_mean_free_path_along_worst_axis_1e-16_ohm_m2": 288}, "ground_state": {"method": "r²SCAN", "program": "dft", "energy_above_hull_meV_per_atom": 81, "magnetic_order": "none"}, "notes_on_the_results": {"notes": ["The plasma frequency is 3.99 eV along b, 2.36 at 2° from a and 0.99 at 2° from the normal to the ab plane, with a root mean square of 2.73. On their own k-mesh, these sums have 0.21 states per eV and atom at the Fermi level.", "The resistivity times λ is 19.1 × 10⁻¹⁶ Ω m² along b, 43.7 at 2° from a and 288 at 2° from the normal to the ab plane, with a harmonic mean of 38.2."]}, "run_times": {"this_property": ["r²SCAN single point with band energies, 5 runs (10 atoms, 240 k-points): from 9 s (bands at 112 k-points) to 48 s (bands at 791 k-points) on 16 vCPUs, summing to 2.0 min.", "BoltzTraP2, band interpolation and Boltzmann transport, 3 runs (10 atoms, 4 bands): from 3 s (112 irreducible k-points) to 4 s (791 irreducible k-points) on 4 vCPUs (Intel Xeon), summing to 11 s.", "Together these used 33 vCPU-minutes."]}}